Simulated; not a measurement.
{"formula": "C10H9N3OS", "space_group": "P-1", "property": "spin–orbit splittings at the band edges", "method": {"name": "r²SCAN with spin–orbit coupling", "program": "dft", "known_error": "In our tests on 11 semiconductors with no atom heavier than tellurium, r²SCAN's split-off energies were typically 5% under the measured ones (in Carrier and Wei, arXiv:cond-mat/0403409), while its gaps are usually too narrow, and its spin splittings have had only one test against measurement (Sakano et al., arXiv:1205.3005)."}, "notes": ["The bands, and so the gap, were made self-consistent with spin–orbit coupling, with no atom moved.", "The crystal has an inversion, which with time reversal keeps every level twofold, so no band's spins are split.", "Coordinates of k are in the reciprocal axes of the conventional cell.", "The remaining notes are on the crystal's structure and ground state.", "In a crystal of molecules, the gap in r²SCAN+rVV10 was typically 35 to 45% narrower than by G₀W₀ in our tests."], "structure": {"cell": {"a": 5.986, "b": 7.452, "c": 11.151, "alpha": 93.74, "beta": 101.26, "gamma": 94.67}, "sites": [["C", "2i", 0.0098, 0.12, 0.1764], ["C", "2i", 0.0282, 0.6649, 0.1862], ["C", "2i", 0.0301, 0.2234, 0.3884], ["C", "2i", 0.0827, 0.8804, 0.7189], ["C", "2i", 0.0709, 0.7762, 0.5033], ["C", "2i", 0.2143, 0.2238, 0.177], ["C", "2i", 0.233, 0.3299, 0.3877], ["C", "2i", 0.2943, 0.8266, 0.4972], ["C", "2i", 0.3182, 0.7943, 0.3745], ["C", "2i", 0.3248, 0.3295, 0.2827], ["H", "2i", 0.0785, 0.9614, 0.9059], ["H", "2i", 0.1662, 0.6225, 0.0361], ["H", "2i", 0.219, 0.2701, 0.6416], ["H", "2i", 0.2413, 0.9623, 0.7195], ["H", "2i", 0.2857, 0.2258, 0.0948], ["H", "2i", 0.3172, 0.4144, 0.4697], ["H", "2i", 0.3536, 0.7298, 0.1678], ["H", "2i", 0.4312, 0.8749, 0.5726], ["H", "2i", 0.4827, 0.412, 0.2823], ["O", "2i", 0.4885, 0.8084, 0.3257], ["N", "2i", 0.0496, 0.2884, 0.61], ["N", "2i", 0.0956, 0.7294, 0.3087], ["N", "2i", 0.1912, 0.6873, 0.1217], ["S", "2i", 0.239, 0.4274, 0.8706]], "relaxed_in": "r²SCAN+rVV10", "starting_structure": "a measured one from the Crystallography Open Database"}, "values": {"r²SCAN_gap_without_the_coupling_eV": 2.87, "r²SCAN_gap_with_the_coupling_eV": 2.87, "valence_top_at": "near k = (0, 0.25, 0.17)", "conduction_bottom_at": "near k = (0.19, 0.44, −0.04)", "valence_spin_splitting_meV": 0, "valence_spin_splitting_coefficient_α_eV_Å": 0, "conduction_spin_splitting_meV": 0, "conduction_spin_splitting_coefficient_α_eV_Å": 0}, "ground_state": {"method": "r²SCAN+rVV10", "program": "dft", "energy_above_hull_meV_per_atom": 216, "magnetic_order": "none"}, "notes_on_the_results": {"notes": ["Without the coupling, neither edge is a threefold level that lies clear of the other bands, so no split-off energy is given.", "The remaining notes are on the crystal's structure and ground state.", "Its volume ends 6% smaller than in the measured structure from which it began. The calculation leaves out thermal and zero-point expansion."]}, "run_times": {"this_property": ["r²SCAN single point, 2 runs (48 atoms): 8 s (24 k-points) and 20 s (84 k-points) on 16 vCPUs (Intel Xeon).", "r²SCAN single point with band energies, 2 runs (48 atoms, 24 k-points): 16 s (bands at 82 k-points) and 30 s (bands at 47 k-points) on 16 vCPUs (Intel Xeon).", "r²SCAN+SOC single point with band energies (48 atoms, 24 k-points, with a search for the band edges over many further k-points): 13 s on 16 vCPUs (AMD EPYC).", "Together these used 23 vCPU-minutes."]}}